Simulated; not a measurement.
{"film": "amorphous In–Ga–Zn oxide (In:Ga:Zn = 3:1:2)", "defect": "one H in an oxygen vacancy", "method": "Plane-wave PAW DFT in VASP 6.6.1, with the potentials In_d, Ga_d_GW, Zn, O and H, at 450 eV, in a periodic amorphous cell of about 72 metal atoms, made self-consistent at the one k-point (¼, ¼, ¼). Each run begins with a rough one in PBEsol, which in a charged cell gives a BRMIX warning, as it starts from neutral atoms. Every run is a single point at a structure that r²SCAN relaxed in our DFT code, in a cell that a learned potential had quenched. A defect's structure is a minimum from a search about one site. It needn't be the lowest there, nor its charge the stable one. The cell has one defect for about 100 O, and a uniform background cancels any charge. Its O are matched to the perfect film's by the least movement, which also names any vacant site, and a distance from the defect is from the nearest of that site and its H. r²SCAN and LAK are meta-GGAs, and HSE06 is a screened hybrid. A shift is a core electron's binding energy, as XPS sees it, less its element's mean in the perfect cell. An initial-state shift has no hole, and is that of the depth of r²SCAN's 1s level, for the metals too. A shift with the hole comes from the cost in total energy of taking an electron from one atom's O 1s, In 3d, Ga 2p or Zn 2p shell and out of the cell, while the valence electrons relax, without spin, and the atoms and the other core electrons are held. That cost less the 1s level's depth is set against its mean over eight O, or two atoms of that metal, drawn at random from the perfect cell, and the difference is added to the initial-state shift. A defect's cell is aligned with the perfect one on the levels of the half of the atoms that lie furthest from the defect. The atoms described are any hydroxyl's O, the nearest metal to any H on metal and, where electrons are trapped, the nearby metal or pair of metals whose spheres gain most s electrons in r²SCAN. Beside an H, those must also match the metals that hold the electrons in our DFT code. If that leaves no O or no metal, the most changed one is added, which is that within 4 Å whose 1s level the defect moves most, up or down. In, Ga and Zn count as bonded to O within 2.65, 2.35 and 2.5 Å, and to H within 2.45, 2.2 and 2.25, and H to O within 1.3.", "film's_making": "The film is modelled by 7 cubic, periodic and stoichiometric cells of 168 atoms, with no surface and no hydrogen of their own. A learned potential cooled each from a melt, at 10 K/ps from 1,900 to 700 K, at no pressure. 1 more of this film's cells was dropped for beginning to crystallise. r²SCAN relaxed the cells to zero pressure, though a cube keeps a shear stress of about 1 GPa, and aged them: it put a vacancy (neutral, and +2) or a proton at each O, or a hydride beside each metal atom, relaxed, undid that and relaxed again, and kept any form that was over 0.04 eV lower with no O–O or metal–metal bond. A wider search can still find lower ones. A sputtered or ALD film isn't made so, and its structure may differ.", "known_errors": "An initial-state shift can have the wrong sign beside a defect: in our first 450 or so defects, r²SCAN's hole added 0.4 to 1.0 eV at a hydroxyl, and took 0.3 to 1.0 eV from a metal with trapped electrons, 0.2 ± 0.1 from a hydride's metal and 0.1 ± 0.2 from an O beside a vacancy. Beside a charged defect that was alone, with no free carriers, the shifts would be roughly 0.2 eV higher for each positive charge and lower for each negative one, which can be 100% of them, and that isn't added. The few drawn atoms leave the zero of the shifts with a hole unsure by about 0.04 eV, or 8% of a shift of 0.5 eV. In five defects' cells, a cutoff of 600 eV or four k-points moved r²SCAN's shifts by at most 0.01 eV, or 2% of their mean size. Between gases, such shifts were within about 5% of those of PySCF with all electrons, though each metal had only two or three gases. No larger cell was tried, and no second code has repeated a film.", "lab_check": "Against hydroxyls' measured O 1s shifts in eight crystalline hydroxides and oxyhydroxides, r²SCAN's were 14% (0.16 eV) off on average, mostly too small, which passes our bar of 25%. LAK's and HSE06's were 12% off. In amorphous InGaZnO₄, ZnGa₂O₄ and ZnAl₂O₄, seven separations of O 1s from a metal's line, less the same in that metal's own oxide, were 92% (0.23 eV) off in r²SCAN, which misses that bar, though the sources themselves scatter by 0.1 to 0.3 eV. The shifts of metal–metal bonds in GaSe and InSe had the right sign and were 33% too small, but are too few for a test. No shift at a vacancy or a hydride was checked.", "series": "XPS shifts: single H atoms in oxygen vacancies in amorphous In–Ga–Zn oxide (In:Ga:Zn = 3:1:2)", "cell": {"name": "cell 3, site 82", "atoms_with_no_defect": "In36 Ga12 Zn24 O96", "side_Å": 13.04, "film's_density_g/cm³": 6.19}, "charge": "+1", "hydrogen_is": "H on metal", "metals_about_the_vacant_site_in_the_perfect_film": "In3", "atoms_within_4_Å_of_the_defect_or_described_below,_by_their_numbers_in_this_cell,_xyz_in_Å": "the vacant site: -0.05 0.09 -0.11; H 167: 0.00 0.00 0.00; In 26: -0.87 -0.53 1.62; In 19: 1.52 -0.70 -1.14; In 18: -1.20 1.37 -1.47; O 124: -2.26 1.31 0.40; O 83: 0.46 0.36 -2.76; O 76: -0.28 -2.73 0.85; O 119: 0.16 -2.19 -1.98; O 85: 2.55 -1.48 0.57; O 75: 0.20 2.85 -1.56; O 158: 2.91 0.86 -0.93; O 96: -0.91 1.15 2.85; O 93: -2.39 -0.06 -2.52; O 100: 0.49 -1.41 3.05; Ga 42: -0.82 -3.25 -0.83; Zn 59: 1.53 -2.70 1.75; O 99: -2.48 -1.73 2.09; O 84: 2.61 0.85 2.54; In 28: 3.71 0.21 0.90; In 1: -0.86 -1.23 -3.64; Ga 40: 0.76 3.91 -0.15; In 35: -1.99 2.77 1.99", "atoms": [{"line": "O 1s of atom 83", "is": "the most changed O within 4 Å", "neighbours_(and_how_many_O_each_metal_has)": "Ga at 1.88 Å (4 O), In at 2.20 Å (5 O), In at 2.25 Å (6 O), In at 2.33 Å (5 O)", "from_the_defect_Å": 2.71, "in_the_perfect_film": "Ga at 1.84 Å (4 O), In at 2.19 Å (6 O), In at 2.23 Å (6 O), In at 2.53 Å (6 O)", "moved_from_there_Å": 0.16, "initial-state_shift_in_r²SCAN_eV": 0.8, "of_which_the_change_from_the_perfect_film_eV": 0.5, "shift_with_the_hole_eV": {"r²SCAN": 0.71, "LAK": 0.75, "HSE06": 0.75}}, {"line": "In 3d of atom 26", "is": "the nearest metal to an H on metal", "neighbours": "O at 2.07, 2.08, 2.16, 2.41 and 2.61 Å; H at 1.92 Å; nearest metal Zn at 3.24 Å", "from_the_defect_Å": 1.92, "in_the_perfect_film": "O at 2.03, 2.08, 2.10, 2.16 and 2.49 Å; nearest metal Zn at 3.25 Å", "moved_from_there_Å": 0.05, "initial-state_shift_in_r²SCAN_eV": 0.53, "of_which_the_change_from_the_perfect_film_eV": 0.68, "shift_with_the_hole_eV": {"r²SCAN": 0.31, "LAK": 0.32, "HSE06": 0.35}}], "other_atoms_within_4_Å": {"columns": "the atom (and its neighbours), its distance from the defect in Å, its initial-state shift in r²SCAN, and the change in that from the perfect film, in eV", "rows": ["In 19 (5 O and 1 H, was 6 O) 2.02 0.52 0.74", "In 18 (5 O and 1 H, was 6 O) 2.20 0.73 0.67", "O 124 (In4, was In3) 2.58 0.51 0.49", "O 76 (In2GaZn) 2.87 0.32 0.22", "O 119 (In3Ga) 2.95 0.81 0.24", "O 85 (In3Zn) 3.00 0.12 0.20", "O 75 (In2Ga) 3.13 0.25 0.20", "O 158 (In2Ga) 3.17 0.00 0.18", "O 96 (In2Zn) 3.21 -0.10 0.17", "O 93 (In4) 3.37 0.51 0.17", "O 100 (In3Zn) 3.40 0.01 0.09", "Ga 42 (4 O) 3.46 0.07 0.11", "Zn 59 (5 O) 3.56 -0.36 0.07", "O 99 (In4) 3.68 0.07 0.04", "O 84 (In3) 3.73 -0.33 0.10", "In 28 (5 O) 3.82 -0.21 0.09", "In 1 (6 O) 3.86 0.18 0.15", "Ga 40 (4 O) 3.91 -0.01 0.05", "In 35 (5 O) 3.92 0.39 0.19"]}, "initial-state_shifts_in_r²SCAN_of_the_cell's_95_O": {"mean_change_from_the_perfect_film_of_the_12_within_4_Å_eV": 0.22, "greatest_eV": {"here": 0.96, "at_the_same_sites_in_the_perfect_film": 0.95}, "number_over_+0.8_eV": {"here": 4, "at_the_same_sites_in_the_perfect_film": 2}}, "rough_addition_to_the_shifts_beside_the_defect_if_it_were_alone,_with_no_background_or_free_carriers,_as_a_point_charge_in_the_film's_calculated_static_permittivity_eV": 0.18, "mean_seconds_for_one_hole_on_16_vCPUs,_with_the_last_two_starting_from_r²SCAN's_orbitals": {"the start in PBEsol": 266, "r²SCAN": 436, "LAK": 606, "HSE06": 2298}, "run_times": ["r²SCAN ground state, with core levels and field gradients, in VASP, 2 runs (168 atoms): 482 to 530 s each on 16 vCPUs (Intel Xeon).", "single points with a core hole in r²SCAN, then LAK, then HSE06, in VASP, 2 runs (168 atoms): 3,427 to 3,787 s each on 16 vCPUs (AMD EPYC, Intel Xeon).", "LAK ground state, with core levels and field gradients, in VASP (168 atoms): 987 s on 16 vCPUs (Intel Xeon).", "HSE06 ground state, with core levels and field gradients, in VASP (168 atoms): 3,769 s on 16 vCPUs (AMD EPYC)."]}